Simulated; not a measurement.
{"formula": "LaPd2F8", "space_group": "C2/m", "property": "band gap", "method": {"name": "HSE06, without phonons or spin–orbit coupling", "program": "dft", "known_error": "In our one test on a magnet of a 4d or 5d metal HSE06's gap was about 2 eV wider than the measured one, and in 44 magnetic insulators of 3d metals it missed by 0.7 eV on average."}, "notes": ["Whether the gap is direct is judged in the zone of the magnetic cell, which is twice as large as the crystal's primitive cell and folds its bands.", "The remaining notes are on the crystal's structure and ground state.", "r²SCAN can choose the wrong magnetic order, or give one to a crystal that really has none."], "caution": "The crystal's structure or ground state is in some doubt; see the notes after the results.", "values": {"band_gap_eV": 2.46, "gap_type": "indirect, but nearly direct", "least_direct_gap_eV": 2.48, "sizes_of_the_largest_moments_within_atomic_spheres_μB": {"Pd": 0.38}}, "structure": {"cell": {"a": 7.958, "b": 7.82, "c": 5.714, "beta": 113.01}, "sites": [["La", "2a", 0, 0, 0], ["Pd", "4i", 0.4296, 0, 0.7474], ["F", "4i", 0.1893, 0, 0.7595], ["F", "4i", 0.3319, 0, 0.2836], ["F", "8j", 0.0721, 0.2519, 0.2595]], "relaxed_in": "r²SCAN", "starting_structure": "a calculated one from the Alexandria database"}, "ground_state": {"method": "r²SCAN", "program": "dft", "energy_above_hull_meV_per_atom": 49, "band_gap_eV": 1.13, "magnetic_order": "antiferromagnetic"}, "notes_on_the_results": {"notes": ["The remaining notes are on the crystal's structure and ground state.", "The crystal's relaxation moved far from the starting structure."]}, "run_times": {"this_property": ["HSE06 single point with band energies (22 atoms, 24 k-points, bands at 7 k-points, spin-polarised): 57 s on 16 vCPUs (AMD EPYC)."]}}